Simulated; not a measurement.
{"title": "Selective deposition: binding and first reactions of Ru(EtCp)₂ [bis(ethylcyclopentadienyl)ruthenium] on bare Cu(111)", "notation": "A star marks what is bound to the surface. EtCp is ethylcyclopentadienyl.", "series": [{"series": "Selective deposition: Ru(EtCp)₂ [bis(ethylcyclopentadienyl)ruthenium] on each surface", "what_changes": "the surface"}, {"series": "Selective deposition: each precursor on bare Cu(111)", "what_changes": "the precursor"}], "method": {"slab": "The slab was cut from the bulk crystal, with 4 atomic layers. The lowest 2 are held at the bulk's places. For this record DFT relaxed all but the 32 held atoms of the slab's 64 (Cu₆₄), in a periodic cell of 10.07 by 10.07 Å at 120° (0.88 nm²) that is 27.5 Å high.", "dft": "Plane-wave PAW DFT, with a cutoff of 510 eV (around which the plane waves fade out), a 4×4 mesh of k-points shifted from Γ by 0.5 and 0.5 of a step, Gaussian smearing of 0.2 eV and a dipole correction. Each gas is one molecule in a box, at the same cutoff. Structures were converged on r²SCAN+rVV10's own forces, to 0.03 eV/Å unless a doubt says otherwise, by our optimiser, in which a learned potential only chooses the next point. Each energy is then a single point with a search for lower electronic states, magnetic ones included. The values in optB88-vdW, rev-vdW-DF2 and RPBE are such single points on r²SCAN+rVV10's structures, and not those methods' own minima or saddles. RPBE has no dispersion term, so can put a state that dispersion binds, as it does a large adsorbed molecule, far too high.", "search_for_poses": "Poses of the whole molecule were proposed by the learned potential PET-MAD-S 1.6.0 and another learned potential, from 240 starts and by brief heating. DFT relaxed 7 of the lowest. The bound state is the lowest that stayed whole, of those and of the reactions' own starts, and a lower one may exist.", "search_for_reactions": "The sorts of reaction were chosen by rule, from the molecule's groups and the face's sites. Each was searched with the potential PET-MAD (PET-MAD-S 1.6, learned from r²SCAN without spin), with D3(BJ) added, from many docked starts at a few sites of each kind and from the lowest poses, by climbing from half-made bonds and by driving them. DFT followed the likeliest paths of the likeliest sorts, going by their tops and by how firmly their products are held. A product is its own path's, where one was joined, and a lower one may lie at another site. A saddle has a negative curvature in DFT, and was followed down on both sides. No barrier was searched for between the gas, the bound state and a path's own start. A lower path, or another reaction altogether, may exist.", "warnings": "The optimiser's points go through the program's interface for dynamics, which can warn of a trajectory's energy whenever the search jumps to an unrelated structure. A real change of electronic state at a given structure shows against its single point, and is then listed as a doubt.", "states": "All of these are r²SCAN+rVV10's, unless a key names another method. An atom's number is its place in the cell, and a bonded neighbour is any atom within about 1.3 times the sum of the covalent radii, which at a saddle can be a mere contact. Energies count from the surface before the step, with any arriving gas far away. An imaginary wavenumber is from DFT's curvature along a direction that the optimiser's model gave, so its size is a lower limit. Where a molecule has no bound empty level, its LUMO is a state of its box. A d band's centre is taken from 10 eV below the Fermi level to 5 eV above. The dipole is the whole cell's, and is positive where its positive end is on top. Lists of vibrations hold the other atoms still, and so can give a smaller imaginary one. Positions are those of the molecule and the atoms that hold it, with the vacuum along +z."}, "known_errors": ["This method's transition states missed our check against measurements: r²SCAN+rVV10 put 18 of 19, mostly of small molecules on silicon and metals, lower against the gas than experiments do, and was off by 0.38 eV on average (76% of their mean size, or 3.7 decades in a rate at 250 °C), and rev-vdW-DF2 by 0.30 eV (59%). A second check judged r²SCAN+rVV10's mean errors by pass marks that we fixed beforehand. Its measurements are mostly of small molecules, and its desorptions mostly of weakly bound ones, near 200 K. The 55 free-energy barriers to desorption from metals were 22% off, mostly too high, which passes, but is no better than guessing one value for all (rev-vdW-DF2 was 30% off, mostly too low, and misses). Without Au and Ag r²SCAN+rVV10's error is 32%, which would miss. The 31 on bare oxides and graphite were 18% off, which passes (rev-vdW-DF2 was 29% off, and misses). The 20 prefactors of desorption were 1.5 decades off, mostly too high, which only just passes, but is no better than guessing one value for all. The 16 free-energy barriers to a first reaction on metals were 26% off, mostly too low, which misses (rev-vdW-DF2 was 26% off, mostly too low, and misses). The 14 free-energy barriers to a layer's decomposition on metals were 51% off, mostly too high, which misses, and is no better than guessing one value for all (rev-vdW-DF2 was 50% off, and misses). The worst was four times too high, in a perfect layer that left its fragments no free site, and 3 more layers gave no value. The 10 chances that a precursor reacts at a collision were 4.2 decades off, too high in 8, which misses, and is no better than guessing one value for all (rev-vdW-DF2 was 4.0 decades off, too high in 8, and misses). About half of those references are our estimates from the dose that saturates a face, whereas the calculation is for its best site. The 12 chances that H₂ or CH₄ reacts at a collision with a metal were 1.6 decades off, too high in 12, which passes (rev-vdW-DF2 was 1.0 decades off, too high in 10, and passes). The 43 full layers' densities were 27% off, which misses. On metals the outcome was right for 42 of 43 molecules that react on heating, and 18 of 27 that leave whole, which misses. Another 5 of its slowest cases hadn't ended. No rate was checked for a precursor of Mo, Ru or Hf, on a native oxide, or for any precursor on a layer.", "In r²SCAN+rVV10, 39 bound states moved by 0.02 eV on average (1% of the binding), and by 0.2 eV at most. The tops of 34 fastest reactions moved by 0.11 eV (11% of the barrier): four were lower by 0.1 to 0.5 eV, and three were higher, the worst by 0.8 and 1.2 eV. Once a slower reaction's top fell by 0.5 eV, which made it the fastest. Both searches share their potentials and their rules for sites, so they can miss the same path.", "Outside the rates, energies are electronic ones, extrapolated to no smearing, with no zero-point, thermal or entropy terms and no spin–orbit coupling. They hold for this slab and coverage, and the slab's size wasn't varied for this case.", "The face is one ideal slab, without steps, defects or impurities other than any that its description names, and it carries one such molecule in each cell.", "These are calculated steps on ideal slabs, and no forecast of whether or where a film grows, even where the methods agree. A rule that we built on such steps called 22 of 50 published cases of selective deposition rightly (44%), where always saying “no selectivity” gets 25."], "binding": {"value": {"quantity": "adsorption energy, which is negative where it binds. With its sign turned it's the barrier to desorption, if none lies in the way of adsorption", "eV": {"r²SCAN+rVV10": -1.11, "optB88-vdW": -1.16, "rev-vdW-DF2": -0.88, "RPBE": 0.53}, "agreement": "The slab's 3 methods with dispersion agree on the sign, and span 0.28 eV, or 25% of r²SCAN+rVV10's value. RPBE, without dispersion, has the opposite sign to r²SCAN+rVV10."}, "relaxed_poses_above_the_lowest_in_r²SCAN+rVV10_eV": "0.00, 0.01, 0.03, 0.04, 0.05, 0.09, 0.63. These are the relaxations' own energies, before any search for a lower magnetic state.", "held_by": "no bond or hydrogen bond, going by distances", "shortest_distances_Å": {"its H to the face's Cu": 2.29}, "states": {"the surface alone": {"bonded_neighbours_Å": {"Cu55": "9 Cu at 2.50 to 2.52", "Cu57": "9 Cu at 2.50 to 2.52"}, "bader_charges_e": {"Cu55": -0.03, "Cu57": -0.03}, "work_function_eV": 4.93, "d_band_centres_from_the_fermi_level_eV": {"Cu55": -2.64, "Cu57": -2.64}, "dipole_e_Å": 0.0}, "the free molecule": {"bonded_neighbours_Å": {"Ru65": "10 C at 2.18 to 2.19", "H79": "C70 1.08", "H89": "C82 1.08"}, "bader_charges_e": {"Ru65": 0.66, "H79": 0.03, "H89": 0.04}, "homo_lumo_gap_eV": {"r²SCAN+rVV10": 4.27}}, "the bound molecule": {"bonded_neighbours_Å": {"Cu55": "9 Cu at 2.49 to 2.53", "Cu57": "9 Cu at 2.49 to 2.52", "Ru65": "10 C at 2.17 to 2.19", "H79": "C70 1.09", "H89": "C82 1.09"}, "bader_charges_e": {"Cu55": -0.02, "Cu57": -0.01, "Ru65": 0.67, "H79": 0.02, "H89": 0.02, "sum over the atoms from the gas": -0.06}, "work_function_eV": 4.17, "dipole_e_Å": 0.37}}, "vibrations": {"method": "r²SCAN+rVV10, harmonic, with imaginary wavenumbers written as negative", "moving_atoms": "C14H18Ru", "zero_point_energy_less_the_reactants_eV": -0.07, "wavenumbers_per_cm": [3223, 3223, 3209, 3207, 3201, 3201, 3089, 3084, 3083, 3076, 3058, 3057, 3032, 3030, 2987, 2985, 2958, 2932, 1493, 1492, 1475, 1474, 1469, 1466, 1459, 1450, 1412, 1410, 1399, 1387, 1385, 1379, 1377, 1366, 1327, 1320, 1275, 1270, 1241, 1237, 1221, 1217, 1073, 1068, 1064, 1055, 1050, 1045, 1041, 1036, 1025, 1016, 977, 972, 915, 904, 893, 882, 861, 852, 836, 836, 822, 809, 807, 781, 778, 773, 681, 670, 605, 602, 599, 593, 484, 469, 453, 400, 378, 365, 328, 321, 267, 248, 215, 213, 189, 144, 121, 95, 87, 66, 52, 45, 38, 25, 19, 4, -3]}, "positions_Å": "Cu55 -0.01 -7.27 12.12; Cu57 -0.01 -2.90 12.13; Ru65 -0.11 -4.25 16.55; C66 0.61 -2.48 17.59; C67 1.06 -2.42 16.23; C68 2.46 -2.31 15.75; C69 2.93 -0.86 15.63; C70 -0.12 -2.38 15.42; C71 -1.27 -2.42 16.25; C72 -0.82 -2.48 17.61; H73 1.25 -2.52 18.46; H74 3.13 -2.87 16.42; H75 2.54 -2.80 14.76; H76 2.27 -0.29 14.96; H77 3.94 -0.80 15.23; H78 2.92 -0.36 16.61; H79 -0.12 -2.29 14.33; H80 -2.30 -2.40 15.92; H81 -1.45 -2.52 18.48; C82 -0.03 -6.07 15.34; C83 1.10 -6.04 16.22; C84 2.54 -6.11 15.80; C85 3.02 -7.56 15.66; C86 0.59 -6.05 17.55; C87 -0.84 -6.07 17.49; C88 -1.23 -6.08 16.12; H89 0.02 -6.08 14.26; H90 2.66 -5.59 14.85; H91 3.16 -5.59 16.53; H92 2.42 -8.10 14.92; H93 2.95 -8.10 16.60; H94 4.06 -7.59 15.32; H95 1.18 -6.04 18.45; H96 -1.51 -6.08 18.34; H97 -2.24 -6.10 15.73"}, "reactions": [{"sort": "scission of one of its C–H bonds", "equation": "Ru(EtCp)₂ → C₁₄H₁₇Ru* + H*, by C–H scission", "reacting_bonds": {"where_the_path's_search_began": "at a C bonded to two C, one H and one Ru, over one Cu atom", "bonds_to_break": ["C70–H79"], "pairs_that_the_search_drew_together": ["H79–Cu57", "C70–Cu57"]}, "outcome": "One saddle was found on the path.", "doubts": ["Some of these results are doubtful; see the notes after them."], "values": [{"quantity": "barrier, from the bound molecule to the highest saddle", "eV": {"r²SCAN+rVV10": 1.07, "optB88-vdW": 1.33, "rev-vdW-DF2": 1.22, "RPBE": 1.83}, "agreement": "The slab's 3 methods with dispersion span 0.26 eV, or 24% of r²SCAN+rVV10's value."}, {"quantity": "energy of the highest saddle, from the reactants apart", "eV": {"r²SCAN+rVV10": -0.04, "optB88-vdW": 0.17, "rev-vdW-DF2": 0.34, "RPBE": 2.36}, "agreement": "The slab's 3 methods with dispersion disagree on the sign, and span 0.38 eV, about a value near zero. RPBE, without dispersion, has the opposite sign to r²SCAN+rVV10."}, {"quantity": "reaction energy with all the products on the surface, from the reactants apart", "eV": {"r²SCAN+rVV10": -1.02, "optB88-vdW": -0.62, "rev-vdW-DF2": -0.47, "RPBE": 1.76}, "agreement": "The slab's 3 methods with dispersion agree on the sign, and span 0.55 eV, or 54% of r²SCAN+rVV10's value. RPBE, without dispersion, has the opposite sign to r²SCAN+rVV10."}], "states": [{"state": "the path's start", "is": "a minimum", "energy_eV": -1.11, "lengths_Å": {"C70–H79": 1.09, "H79–Cu57": 2.36, "C70–Cu57": 3.37}, "bonded_neighbours_Å": {"Cu57": "9 Cu at 2.49 to 2.53", "C70": "H79 1.09, C71 1.43, C67 1.43, Ru65 2.19", "H79": "C70 1.09"}, "bader_charges_e": {"Cu57": -0.01, "C70": -0.14, "H79": 0.02, "sum over the atoms from the gas": -0.06}, "work_function_eV": 4.17, "dipole_e_Å": 0.37}, {"state": "the saddle", "is": "a saddle", "energy_eV": -0.04, "lengths_Å": {"C70–H79": 1.61, "H79–Cu57": 1.66, "C70–Cu57": 2.02}, "imaginary_wavenumber_per_cm": 862, "bonded_neighbours_Å": {"Cu57": "H79 1.66, C70 2.02, 9 Cu at 2.51 to 2.68", "C70": "C71 1.45, C67 1.45, Cu57 2.02, Ru65 2.22", "H79": "Cu57 1.66, Cu62 1.84"}, "bader_charges_e": {"Cu57": 0.2, "C70": -0.31, "H79": -0.09, "sum over the atoms from the gas": -0.29}, "work_function_eV": 3.5, "dipole_e_Å": 0.7, "other_bonds_since_the_reactants": "Cu62–H79 formed"}, {"state": "the path's end", "is": "a minimum", "energy_eV": -1.02, "lengths_Å": {"C70–H79": 2.92, "H79–Cu57": 1.77, "C70–Cu57": 2.15}, "bonded_neighbours_Å": {"Cu57": "H79 1.77, C70 2.15, 9 Cu at 2.47 to 2.68", "C70": "C71 1.46, C67 1.46, Cu56 2.02, Cu57 2.15, Ru65 2.26", "H79": "Cu62 1.69, Cu58 1.72, Cu57 1.77"}, "bader_charges_e": {"Cu57": 0.23, "C70": -0.39, "H79": -0.31, "sum over the atoms from the gas": -0.65}, "work_function_eV": 3.34, "dipole_e_Å": 0.78, "other_bonds_since_the_reactants": "Cu56–C70, Cu58–H79 and Cu62–H79 formed"}], "vibrations_at_its_top": {"method": "r²SCAN+rVV10, harmonic, with imaginary wavenumbers written as negative", "moving_atoms": "C14H18Ru", "zero_point_energy_less_the_reactants_eV": -0.27, "wavenumbers_per_cm": [3221, 3216, 3207, 3199, 3194, 3137, 3084, 3081, 3080, 3072, 3054, 3032, 3021, 2999, 2978, 2958, 2873, 1494, 1479, 1476, 1474, 1467, 1459, 1446, 1439, 1411, 1399, 1389, 1384, 1382, 1377, 1371, 1328, 1325, 1310, 1277, 1242, 1237, 1224, 1219, 1164, 1134, 1079, 1072, 1067, 1059, 1052, 1045, 1036, 1019, 1013, 981, 976, 915, 902, 896, 886, 861, 850, 843, 830, 824, 805, 781, 778, 760, 677, 668, 622, 605, 600, 594, 589, 488, 467, 444, 403, 379, 364, 358, 324, 264, 247, 222, 215, 210, 185, 152, 130, 114, 101, 82, 69, 63, 38, 31, 26, 14, -867]}, "positions_Å": {"the saddle": "Cu57 5.03 5.78 12.38; Cu62 6.28 8.03 12.14; Ru65 4.58 4.42 15.81; C66 5.12 6.33 16.66; C67 5.81 6.19 15.42; C68 7.30 6.25 15.29; C69 7.83 7.68 15.40; C70 4.82 6.09 14.37; C71 3.53 6.16 15.01; C72 3.72 6.31 16.42; H73 5.59 6.42 17.63; H74 7.76 5.62 16.05; H75 7.60 5.81 14.32; H76 7.36 8.33 14.65; H77 8.91 7.71 15.23; H78 7.62 8.11 16.38; H79 5.04 7.21 13.23; H80 2.57 6.13 14.51; H81 2.94 6.39 17.16; C82 4.71 2.30 15.19; C83 5.79 2.59 16.08; C84 7.24 2.41 15.78; C85 7.66 0.94 15.85; C86 5.19 2.98 17.32; C87 3.76 2.95 17.18; C88 3.47 2.52 15.84; H89 4.83 1.94 14.17; H90 7.46 2.79 14.78; H91 7.84 3.00 16.48; H92 7.09 0.34 15.13; H93 7.49 0.52 16.85; H94 8.72 0.82 15.60; H95 5.73 3.27 18.21; H96 3.04 3.20 17.94; H97 2.48 2.38 15.41", "the path's end": "Cu56 3.80 3.62 12.41; Cu57 5.00 5.79 12.37; Cu58 3.78 8.02 12.17; Cu62 6.28 7.99 12.16; Ru65 3.26 3.30 15.53; C66 4.45 4.90 16.38; C67 5.06 4.48 15.16; C68 6.46 3.97 15.13; C69 7.49 5.08 15.32; C70 4.15 4.76 14.05; C71 2.95 5.30 14.70; C72 3.15 5.40 16.10; H73 4.90 4.82 17.36; H74 6.59 3.21 15.90; H75 6.65 3.44 14.18; H76 7.36 5.86 14.56; H77 8.51 4.69 15.22; H78 7.39 5.55 16.30; H79 5.04 7.38 13.14; H80 2.03 5.59 14.20; H81 2.43 5.77 16.82; C82 2.66 1.21 15.05; C83 3.75 1.20 15.97; C84 5.07 0.54 15.76; C85 4.97 -0.99 15.80; C86 3.29 1.87 17.15; C87 1.94 2.31 16.93; C88 1.55 1.90 15.62; H89 2.66 0.69 14.09; H90 5.47 0.83 14.78; H91 5.78 0.89 16.51; H92 4.30 -1.35 15.02; H93 4.59 -1.34 16.76; H94 5.95 -1.44 15.63; H95 3.87 2.03 18.04; H96 1.32 2.85 17.64; H97 0.59 2.05 15.15"}, "notes_on_the_results": {"doubts": ["In the saddle the molecule comes within 2.9 Å of its periodic image, so the values are those of a crowded layer."]}}, {"sort": "scission of its Ru–EtCp bond", "equation": "Ru(EtCp)₂ → Ru(EtCp)* + EtCp*", "outcome": "DFT's search first gave no path. All the structures that it had calculated, on any proposed path, were then linked to their near neighbours. The top that is given is the highest structure on the lowest such chain from the whole molecule to a product of this sort, perhaps at another site. That product lies at about -0.8 eV in r²SCAN+rVV10, but the products that are given are the first search's. Any doubts or notes on a saddle or a path are the first search's.", "doubts": ["Its top is the highest structure on the lowest way through all that DFT's search calculated, and may be no true saddle.", "Some of these results are doubtful; see the notes after them."], "values": [{"quantity": "barrier, from the bound molecule to the approximate top", "eV": {"r²SCAN+rVV10": 1.32, "optB88-vdW": 1.6, "rev-vdW-DF2": 1.51, "RPBE": 2.49}, "agreement": "The slab's 3 methods with dispersion span 0.28 eV, or 21% of r²SCAN+rVV10's value."}, {"quantity": "energy of the approximate top, from the reactants apart", "eV": {"r²SCAN+rVV10": 0.21, "optB88-vdW": 0.44, "rev-vdW-DF2": 0.63, "RPBE": 3.02}, "agreement": "The slab's 3 methods with dispersion agree on the sign, and span 0.42 eV, or 200% of r²SCAN+rVV10's value. RPBE, without dispersion, has the same sign as r²SCAN+rVV10."}, {"quantity": "reaction energy with all the products on the surface, from the reactants apart", "eV": {"r²SCAN+rVV10": -0.8, "optB88-vdW": -0.44, "rev-vdW-DF2": -0.23, "RPBE": 2.35}, "agreement": "The slab's 3 methods with dispersion agree on the sign, and span 0.57 eV, or 71% of r²SCAN+rVV10's value. RPBE, without dispersion, has the opposite sign to r²SCAN+rVV10."}], "states": [{"state": "the approximate top", "lengths_Å": {"Ru65–C66": 2.16, "Ru65–C67": 2.53, "Ru65–C70": 3.07, "Ru65–C71": 2.81, "Ru65–C72": 2.25, "Ru65–Cu56": 2.92, "C70–Cu57": 2.16}, "bonded_neighbours_Å": {"Cu56": "9 Cu at 2.49 to 2.60, Ru65 2.92", "Cu57": "C70 2.16, 9 Cu at 2.50 to 2.73, Ru65 2.95", "Ru65": "8 C at 2.16 to 2.53, Cu56 2.92, Cu60 2.92, Cu57 2.95", "C66": "H73 1.08, C67 1.41, C72 1.44, Ru65 2.16", "C67": "C66 1.41, C70 1.49, C68 1.49, Ru65 2.53", "C70": "H79 1.12, C71 1.45, C67 1.49, Cu57 2.16, Cu62 2.24", "C71": "H80 1.09, C72 1.41, C70 1.45", "C72": "H81 1.08, C71 1.41, C66 1.44, Ru65 2.25"}, "bader_charges_e": {"Cu56": -0.01, "Cu57": 0.12, "Ru65": 0.53, "C66": -0.11, "C67": -0.09, "C70": -0.23, "C71": -0.11, "C72": -0.12}, "work_function_eV": 2.89, "dipole_e_Å": 1.0}, {"state": "the surface after the step", "is": "a minimum", "energy_eV": -0.8, "lengths_Å": {"Ru65–C82": 5.17, "Ru65–C83": 4.89, "Ru65–C86": 4.28, "Ru65–C87": 4.91, "Ru65–C88": 4.71, "Ru65–Cu58": 3.1, "C88–Cu59": 2.93}, "bonded_neighbours_Å": {"Cu58": "9 Cu at 2.47 to 2.60", "Cu59": "C87 2.20, 9 Cu at 2.50 to 2.61", "Ru65": "C72 2.15, C66 2.15, C71 2.16, C70 2.17, C67 2.18, Cu57 2.35, Cu62 2.57, Cu61 2.62", "C82": "H89 1.08, C88 1.42, C83 1.43", "C83": "C86 1.43, C82 1.43, C84 1.51, Cu54 2.19", "C86": "H95 1.08, C87 1.42, C83 1.43", "C87": "H96 1.08, C86 1.42, C88 1.44, Cu59 2.20", "C88": "H97 1.08, C82 1.42, C87 1.44, Cu55 2.22"}, "bader_charges_e": {"Cu58": 0.04, "Cu59": 0.11, "Ru65": 0.3, "C82": -0.12, "C83": -0.11, "C86": -0.13, "C87": -0.15, "C88": -0.14, "sum over the atoms from the gas": -0.32}, "work_function_eV": 3.59, "dipole_e_Å": 0.66, "other_bonds_since_the_reactants": "Cu54–C83, Cu55–C88, Cu57–Ru65, Cu59–C87, Cu61–Ru65 and Cu62–Ru65 formed"}], "notes_on_the_results": {"doubts": ["In the surface after the step the molecule comes within 2.0 Å of its periodic image, so the values are those of a crowded layer."]}}], "rates": {"about": "Rates are by transition-state theory, from each named method's energies on r²SCAN+rVV10's structures, with a value for each temperature. The spread is the range of the methods' logarithms. rev-vdW-DF2 and optB88-vdW are close kin, so their agreement shows little. Gases are ideal, with their translation, rigid rotation, symmetry number and spin. Calculated vibrations are r²SCAN+rVV10's harmonic ones, of the whole molecule and of the surface's light atoms that it engages. A small imaginary one counts as real, and any under 50 cm⁻¹ is raised to that. Estimated vibrations come from a rule of ours, which turns a gas's rigid motions into soft vibrations and is fitted to calculated ones, so their prefactors are only typical ones. On 919 calculated states, most of them outside that fit, it misses the free energy's thermal part by 12% on average (about 13-fold in a rate at 280 °C), and by far more with bulky ligands, so it's shifted to match a like calculated state where there is one. Every site is taken to cover 0.2 nm², to match the calculated one, to ignore its neighbours and to trap each molecule that strikes it while it's empty. Desorption follows from that by detailed balance. “At once” marks a constant over kT/h, about 10¹³ s⁻¹, where this theory fails and no spread is given. A reaction's rate is how fast an unreacted site is converted for good, if that were its only reaction. A product can fall back until its by-product leaves, or until a further step uses it up, which is assumed to take a second. Only the time that a site spends unreacted is counted, so a rate can exceed that step's. An H atom that splits off an arriving molecule on a metal is assumed not to return. The rate includes the wait for a molecule, so it can't exceed the collisions, and methods that all reach that limit may still differ on the barrier. Tunnelling, other conformers and a weakly bound molecule's free gliding are left out, so the spread isn't the whole error. These are single steps on an ideal face, and not rates of growth.", "celsius": [150, 250, 350, 450], "gas_pressure_Pa": 10, "log10_collisions_with_a_site_per_second": [4.2, 4.1, 4.1, 4.1], "the_whole_molecule": {"vibrations": "calculated", "entropy_of_adsorption_J_per_mol_K_at_250_C_and_1_bar": -170, "desorption": {"log10_prefactor_per_second_at_250_C": 16.8, "arrhenius_activation_energy_eV_at_250_C": {"r²SCAN+rVV10": 1.06, "rev-vdW-DF2": 0.83, "optB88-vdW": 1.11}, "log10_rate_constant_per_second": {"r²SCAN+rVV10": [4.1, 6.6, 8.2, 9.3], "rev-vdW-DF2": [6.8, 8.8, 10.0, 10.9], "optB88-vdW": [3.6, 6.1, 7.8, 9.0], "spread": [3.2, 2.7, 2.2, 1.9]}}, "log10_share_of_sites_taken_if_it_did_not_react": {"r²SCAN+rVV10": [-0.3, -2.4, -4.1, -5.3], "rev-vdW-DF2": [-2.7, -4.6, -5.9, -6.9], "optB88-vdW": [-0.1, -2.0, -3.7, -5.0], "spread": [2.6, 2.6, 2.2, 1.9]}}, "reactions": [{"equation": "Ru(EtCp)₂ → C₁₄H₁₇Ru* + H*, by C–H scission", "note": "By r²SCAN+rVV10 at 150 °C its H could return within a second, so its rate holds only if that H is carried off.", "vibrations": "calculated and estimated", "over_its_transition_state_from_the_bound_molecule": {"log10_prefactor_per_second_at_250_C": 12.4, "arrhenius_activation_energy_eV_at_250_C": {"r²SCAN+rVV10": 0.9, "rev-vdW-DF2": 1.05, "optB88-vdW": 1.16}, "log10_rate_constant_per_second": {"r²SCAN+rVV10": [1.7, 3.7, 5.1, 6.2], "rev-vdW-DF2": [-0.1, 2.2, 3.9, 5.1], "optB88-vdW": [-1.4, 1.2, 3.0, 4.3], "spread": [3.1, 2.5, 2.1, 1.9]}}, "log10_reverse_rate_constant_per_second": {"r²SCAN+rVV10": [2.0, 4.0, 5.3, 6.3], "rev-vdW-DF2": [4.0, 5.6, 6.7, 7.5], "optB88-vdW": [4.2, 5.7, 6.8, 7.6], "spread": [2.2, 1.7, 1.5, 1.3]}, "log10_chance_that_a_colliding_molecule_reacts_before_it_leaves": {"r²SCAN+rVV10": [-2.4, -2.8, -3.1, -3.2], "rev-vdW-DF2": [-7.0, -6.5, -6.1, -5.8], "optB88-vdW": [-5.0, -4.9, -4.8, -4.7], "spread": [4.6, 3.7, 3.0, 2.6]}, "log10_rate_per_site_per_second_if_it_were_the_only_reaction": {"r²SCAN+rVV10": [1.4, 1.3, 1.0, 0.9], "rev-vdW-DF2": [-2.8, -2.4, -2.1, -1.8], "optB88-vdW": [-1.5, -0.8, -0.7, -0.6], "spread": [4.2, 3.7, 3.1, 2.7]}}, {"equation": "Ru(EtCp)₂ → Ru(EtCp)* + EtCp*", "note": "An approximate top stands in for its transition state, so its rate is rough. By r²SCAN+rVV10 at 150 °C its product mostly falls back, so its rate rests on the assumed further step, and would be higher if that is quicker, as when its parts move apart on the metal or one of them desorbs.", "vibrations": "calculated", "over_its_transition_state_from_the_bound_molecule": {"log10_prefactor_per_second_at_250_C": 12.5, "log10_rate_constant_per_second": {"r²SCAN+rVV10": [-2.6, 0.3, 2.2, 3.6], "rev-vdW-DF2": [-4.8, -1.5, 0.7, 2.3], "optB88-vdW": [-5.9, -2.4, 0.0, 1.7], "spread": [3.3, 2.7, 2.2, 1.9]}}, "log10_rate_per_site_per_second_if_it_were_the_only_reaction": {"r²SCAN+rVV10": [-3.8, -5.2, -6.4, -7.2], "rev-vdW-DF2": [-10.2, -10.7, -11.0, -11.2], "optB88-vdW": [-8.3, -8.7, -9.3, -9.7], "spread": [6.4, 5.5, 4.6, 4.0]}}]}, "run_times": ["placing of the adsorbate's starts, by geometry alone: 5 s on 4 vCPUs (AMD EPYC).", "relaxations with a learned potential, and not DFT, 2 runs (97 atoms): 1 to 47 s each on one shared H100.", "anneals by molecular dynamics, and relaxations with a learned potential, and not DFT, 3 runs (97 atoms): 41 to 73 s each on one shared H100.", "search for poses with the learned potential PET-MAD-S 1.6.0 and D3 (97 atoms): 1,726 s on 16 vCPUs (AMD EPYC).", "r²SCAN+rVV10 relaxation, with the learned potential PET-MAD choosing the steps, 11 runs (64 to 97 atoms): 88 to 636 s each on 16 vCPUs (AMD EPYC).", "r²SCAN+rVV10 single point, with a search for lower electronic states, 10 runs (64 to 97 atoms): 512 to 1,507 s each on 16 vCPUs (AMD EPYC, Intel Xeon).", "r²SCAN+rVV10 relaxation of a molecule in the DFT code, with the learned potential PET-MAD choosing the steps (33 atoms): 253 s on 16 vCPUs (AMD EPYC).", "r²SCAN+rVV10 single point of a molecule in the DFT code, with a search for lower electronic states (33 atoms): 33 s on 16 vCPUs (AMD EPYC).", "search for the step's paths with the learned potential PET-MAD and D3(BJ), 2 runs (97 atoms): 1,758 to 5,724 s each on 16 vCPUs (AMD EPYC).", "r²SCAN+rVV10 search for saddles and their ends in the DFT code, with the learned potential PET-MAD choosing the steps, 2 runs (97 atoms): 7,971 to 40,393 s each on 16 vCPUs (AMD EPYC, Intel Xeon).", "search for the lowest product with the learned potential PET-MAD and D3(BJ) (97 atoms): 571 s on 16 vCPUs (Intel Xeon).", "r²SCAN+rVV10 search near a path's top in the DFT code, with the learned potential PET-MAD choosing the steps (97 atoms): 2,073 s on 16 vCPUs (Intel Xeon).", "rev-vdW-DF2 single point, with a search for lower electronic states, 5 runs (64 to 97 atoms): 217 to 628 s each on 16 vCPUs (AMD EPYC).", "optB88-vdW single point, with a search for lower electronic states, 5 runs (64 to 97 atoms): 224 to 560 s each on 16 vCPUs (AMD EPYC, Intel Xeon).", "RPBE single point, with a search for lower electronic states, 5 runs (64 to 97 atoms): 202 to 587 s each on 16 vCPUs (AMD EPYC, Intel Xeon).", "rev-vdW-DF2 single point of a molecule in the DFT code, with a search for lower electronic states (33 atoms): 31 s on 16 vCPUs (Intel Xeon).", "optB88-vdW single point of a molecule in the DFT code, with a search for lower electronic states (33 atoms): 23 s on 16 vCPUs (AMD EPYC).", "RPBE single point of a molecule in the DFT code, with a search for lower electronic states (33 atoms): 12 s on 16 vCPUs (AMD EPYC).", "rev-vdW-DF2 single points on 3 structures in the DFT code, with a search for lower electronic states (97 atoms): 1,817 s on 16 vCPUs (AMD EPYC).", "optB88-vdW single points on 3 structures in the DFT code, with a search for lower electronic states (97 atoms): 1,212 s on 16 vCPUs (AMD EPYC).", "RPBE single points on 3 structures in the DFT code, with a search for lower electronic states (97 atoms): 1,085 s on 16 vCPUs (AMD EPYC).", "r²SCAN+rVV10 force constants by finite differences in the DFT code, 13 runs (33 to 97 atoms): 1,744 to 9,322 s each on 16 vCPUs (AMD EPYC, Intel Xeon)."]}